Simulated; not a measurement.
{"formula": "Y2Si2O7", "space_group": "C2/m", "property": "surface energy and band edges", "of": {"face": "(0 1 0)", "termination": "Y, with 2 O at 0.40 Å beneath it as cut"}, "method": {"name": "r²SCAN on a slab, with HSE06 for the band edges that are marked so", "program": "dft", "known_error": "In our tests on ten faces, ionisation energies were on average 0.4 eV off in HSE06 and 0.8 in r²SCAN, and up to 1.1 and 1.7 too low (MgO), and seven faces' affinities 0.3 and 0.4 eV off on average, and up to 0.9 and 1.2; the surface energy is untested."}, "notes": ["The band edges are the crystal's own, and leave out the face's states in the gap.", "The cut breaks 12.5 Y–O (2.25 Å) bonds per nm², for the two new faces together.", "The slab is bare and stoichiometric. A learned potential (PET-OMat) chose its cut and starting positions, from which r²SCAN relaxed it, with its middle held. A reconstruction may have been missed.", "The remaining notes are on the crystal's structure and ground state.", "The gap in r²SCAN is typically 20 to 30% too narrow, by our tests."], "structure": {"cell": {"a": 6.884, "b": 8.992, "c": 4.733, "beta": 101.81}, "sites": [["Y", "4g", 0, 0.3066, 0], ["Si", "4i", 0.2178, 0, 0.4127], ["O", "2c", 0, 0, 0.5], ["O", "4i", 0.3798, 0, 0.7143], ["O", "8j", 0.2357, 0.1489, 0.2224]], "relaxed_in": "r²SCAN", "starting_structure": "a measured one from the Crystallography Open Database", "slab": {"atoms": 55, "thickness_A": 22.5, "surface_cell": {"a": 4.73, "b": 6.88, "gamma": 78.2}}}, "values": {"surface_energy_J_per_m2": 1.44, "ionisation_energy_eV": 5.52, "electron_affinity_eV": 0.07, "ionisation_energy_hse06_eV": 6.29, "electron_affinity_hse06_eV": -0.31, "gap_at_face_eV": 4.36, "filled_surface_states_above_valence_top_eV": 0.32, "empty_surface_states_below_conduction_bottom_eV": 0.78, "tensile_surface_stress_averaged_over_directions_N_per_m": 0.7, "outer_atoms_move_out_from_slab_middle_A": {"Y": -0.24}}, "ground_state": {"method": "r²SCAN", "program": "dft", "energy_above_hull_meV_per_atom": 0, "magnetic_order": "none"}, "run_times": {"this_property": ["The learned potential PET-OMat, first guess at the structure, which DFT may not use (11 atoms): 12 s on 4 vCPUs (AMD EPYC).", "The learned potential PET-OMat, screening and relaxations of candidate slabs, 3 runs (at most 128 atoms): from 61 s (1 face) to 8.8 min (14 faces) on 16 vCPUs (Intel Xeon), summing to 12 min.", "r²SCAN relaxation in a fixed cell, 6 runs (cell with vacuum): from 28 s (33 atoms, 12 k-points, 6 steps) to 92 s (66 atoms, 9 k-points, 6 steps) on 16 vCPUs, summing to 5.9 min.", "r²SCAN single point, 6 runs (cell with vacuum): from 6 s (22 atoms, 20 k-points) to 32 s (66 atoms, 12 k-points) on 16 vCPUs (AMD EPYC), summing to 96 s.", "r²SCAN single point, 6 runs: from 7 s (11 atoms, 90 k-points) to 35 s (33 atoms, 15 k-points, cell with vacuum) on 4 vCPUs (Intel Xeon), summing to 99 s.", "r²SCAN single point with band energies, 3 runs (cell with vacuum): from 21 s (33 atoms, 20 k-points, bands at 38 k-points) to 71 s (66 atoms, 12 k-points, bands at 29 k-points) on 16 vCPUs (AMD EPYC), summing to 2.1 min.", "r²SCAN single point with band energies, 2 runs (11 atoms, bands at 1 k-point): 5 s (36 k-points) and 6 s (54 k-points) on 4 vCPUs (Intel Xeon).", "HSE06 single point with band energies (11 atoms, 36 k-points, bands at 2 k-points): 27 s on 16 vCPUs (AMD EPYC).", "HSE06 single point, 3 runs (cell with vacuum): from 60 s (22 atoms, 9 k-points) to 4.8 min (44 atoms, 6 k-points) on 16 vCPUs, summing to 8.0 min.", "Together these used 8.1 vCPU-hours.", "These runs were for 3 cuts of its faces together."]}}